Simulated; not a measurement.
{"formula": "SrWO4", "space_group": "I4_1/a", "property": "the gap and the moments in a hybrid functional", "method": {"name": "a hybrid functional, starting from the crystal as relaxed in r²SCAN", "program": "dft", "settings": {"hybrid": "r2SCAN0"}, "run_in": "r²SCAN0", "as_run": ["The DFT code calculated the crystal as relaxed in r²SCAN, with no atom moved, in r²SCAN0, which has 25% exact exchange at every range, with the rest of exchange and correlation from r²SCAN."], "in_general": "Bands and any moments are made self-consistent in the hybrid from the ground state's magnetic order, with atoms held and without spin–orbit coupling. The less a crystal screens, the more exact exchange it needs. In our tests against 125 nonmagnetic solids' measured gaps, HSE06 was mostly nearer where PBE0 gave under 5 eV, which averaged 0.5 too wide. PBE0 was nearer above. Beyond 6.5 eV both fell short. The DFT code gives the levels and the moments, and our own scripts find the band edges among them."}, "notes": ["The DFT code calculated the crystal as relaxed in r²SCAN, with no atom moved, in r²SCAN0, which has 25% exact exchange at every range, with the rest of exchange and correlation from r²SCAN."], "values": {"band_gap_by_r²SCAN0_in_eV": 7.16}, "structure": {"origin_choice": 2, "cell": {"a": 5.431, "c": 11.93}, "sites": [["Sr", "4a", 0, 0.25, 0.125], ["W", "4b", 0, 0.25, 0.625], ["O", "16f", 0.1411, 0.015, 0.7076]], "relaxed_in": "r²SCAN", "starting_structure": "a calculated one from the Materials Project"}, "notes_on_the_results": {"notes": ["Band gap (r²SCAN0): 7.16 eV, direct, at Γ. r²SCAN's own gap is 4.97 eV, and direct."]}, "run_times": {"this_calculation": ["r²SCAN0 single point with band energies (12 atoms, 32 k-points, bands at 3 k-points): 19 s on 16 vCPUs (AMD EPYC)."]}}